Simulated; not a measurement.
{"material": "amorphous HfO₂", "defect": "S in place of Hf", "method": "These results are calculated by density functional theory, in the hybrid HSE06 unless a key names another functional. The film is modelled by 6 periodic cells, with no surface, which were chosen from 12 for a low energy and a wide gap. First the learned potential PET-MAD-S 1.6 quenched them from the melt at about 70 K/ps, with springs to keep hot anions from pairing. r²SCAN then aged each by keeping whichever of over 100 local disturbances lowered it, and r²SCAN+rVV10 relaxed it to zero stress. Plain r²SCAN then relaxed its atoms once more. Each site is a random Hf atom of a cell. The film only relaxes about the defect, and isn't melted or annealed with it, so an impurity that was there during growth may be bonded otherwise. Our plane-wave PAW DFT code relaxed each charge at fixed volume and spin, first in r²SCAN (500 eV) from distorted starts and from the neighbouring charges' structures, and then in HSE06 (450 eV) from the best of those, at Γ. Spin–orbit coupling and zero-point motion are left out. Charged cells have Kumagai and Oba's correction, and vertical levels that of Gake et al., both in our own code, with the film's dielectric constants from perturbation theory in r²SCAN, at Γ in one to three of its cells.", "known_error": "In our tests, mostly on vacancies, H and main-group guests in oxides and nitrides, a site's thermodynamic level in HSE06 moved by 0.05 eV in VASP at the same structures (root mean square), by 0.2 in a cell four times as large, and by 0.2 with 60% more starts, which moved a mean of six sites by 0.1. Most hardly moved, and a few by 1 eV or more. Those starts moved HSE06's vertical levels by 0.4 eV, and formation energies in both HSE06 and r²SCAN by 0.2, apart from two sites in Si₃N₄. Where we compared them, HSE06's gaps of such cells lay from about 1.5 eV under measured ones (SiO₂ and AlN) to about 1 over (Nb₂O₅), so whether a level near an edge is in a real film's gap isn't settled.", "check_against_measurements": "In HSE06, eleven vertical levels in amorphous oxides were 0.9 eV from measured absorption, photoemission and detrapping energies (root mean square), which misses our bar of 0.6, though an absorption also has the attraction that these leave out. The error in a change was 1.2 eV, against 2.1 for predicting none. HSE06's thermodynamic levels in two silicate glasses failed against redox potentials in melts: under 80% of pairs were in order, and changes were worse than predicting none. A melt compensates each charge and these cells don't, and the errors follow the defect's charge, by about 1 eV for each unit.", "definitions": "A level is the Fermi level at which two relaxed charges are equal in energy, whatever barrier lies between them. A vertical level keeps the atoms of its first charge, and has no attraction between electron and hole. Each method's edges are its own highest filled and lowest empty levels of the same cell with nothing added. They can be tail states, and they and the film's own traps can lie on the miscoordinated atoms that a fast quench leaves. U is the level at which a charge gains an electron less that at which it loses one. It is given only at sites where every carrier is on or beside the defect, and the spin on the S changes in both steps with no bond between anions made or broken, so its mean needn't be the difference of the mean levels. A carrier counts as spread if under about half of it lies in a sphere of 15 atoms' volume. So small a cell can't hold a shallow, hydrogen-like state. A state with no unpaired electron is spin-restricted. Each method has its own state of each charge, which is the lowest that it found, except that one with a spread carrier has to be 0.7 eV lower to count, and one with a carrier trapped elsewhere 0.5 eV. Charges that weren't tried can be lower, as the film itself can trap further carriers. A bond is any contact within 0.45 Å of the covalent radii's sum that no third atom bridges at over 80°. Formation energies have the Fermi level at the method's own valence edge, and exchange atoms with orthorhombic S₈ and hcp Hf. They leave out what the glass itself gained, where undoing the defect shows a gain. If the S held all the change, its formal valence would be the charge plus 4. An atom's spin or share is that in its Voronoi cell.", "charges_tried": ["+2", "+1", "0", "−1"], "site": "3 of 6", "place_angstrom": [2.28, 2.23, 1.56], "bonds_of_the_Hf_that_was_there_in_r2scan": "O at 2.01, O at 2.04, O at 2.05, O at 2.09, O at 2.14, O at 2.36 Å", "the_host_cells_atoms_by_number_of_bonds_in_r2scan": {"Hf": {"5": 1, "6": 13, "7": 21, "8": 1}, "O": {"2": 1, "3": 49, "4": 21, "5": 1}}, "structure_before_relaxing_made_from_the_r2scan_host": {"lattice_angstrom": [[10.938, -0.028, -0.03], [-0.025, 11.198, -0.152], [-0.032, -0.155, 10.97]], "positions_angstrom": {"Hf1": [6.68, 6.66, 3.52], "Hf2": [5.98, 1.16, 1.39], "Hf3": [10.53, 9.28, 6.73], "Hf4": [8.79, 0.35, 9.76], "Hf5": [5.12, 8.15, 1.07], "Hf6": [5.06, 5.29, 9.14], "Hf7": [2.03, 9.23, 1.51], "Hf8": [10.78, 1.2, 7.3], "Hf9": [0.88, 11.02, 4.26], "Hf10": [2.1, 4.07, 8.31], "Hf11": [7.64, 8.37, 9.2], "Hf12": [6.44, 10.15, 6.79], "Hf13": [10.41, 8.07, 0.11], "Hf14": [1.04, 5.84, 5.53], "Hf15": [5.57, 2.1, 8.78], "Hf16": [10.15, 6.3, 8.27], "Hf17": [4.31, 5.18, 5.21], "Hf18": [4.87, 4.41, 1.29], "Hf19": [6.79, 6.37, 6.71], "Hf20": [10.22, 4.42, 2.96], "Hf21": [9.7, 7.99, 3.35], "Hf22": [2.2, 5.89, 10.92], "Hf23": [1.15, -0.02, 10.28], "Hf24": [4.48, 10.11, 9.85], "Hf25": [7.17, 3.62, 3.73], "Hf26": [3.73, 8.35, 4.34], "Hf27": [1.99, 2.65, 5.27], "Hf28": [8.8, 1.16, 4.87], "Hf29": [8.14, 5.59, 0.51], "Hf30": [3.17, 10.43, 6.83], "Hf31": [6.45, 10.24, 3.34], "Hf32": [9.12, 10.87, 1.59], "Hf33": [5.0, 1.33, 5.14], "Hf34": [8.44, 3.49, 8.12], "Hf35": [10.64, 3.07, 10.77], "O36": [4.13, 3.11, 4.81], "O37": [10.12, 0.3, 3.44], "O38": [2.72, 10.81, 8.86], "O39": [5.93, 8.7, 10.24], "O40": [3.45, 8.84, 10.97], "O41": [2.77, 8.72, 6.07], "O42": [6.44, 3.84, 8.11], "O43": [6.55, 6.6, 8.76], "O44": [6.88, 2.2, 5.1], "O45": [9.47, 10.98, 6.2], "O46": [2.85, 4.48, 1.15], "O47": [9.28, 4.02, 1.08], "O48": [10.67, 6.25, 3.95], "O49": [9.57, 6.83, 1.56], "O50": [7.49, 10.39, 8.51], "O51": [5.23, 0.78, 10.31], "O52": [7.72, 0.53, 11.42], "O53": [2.3, 9.81, 3.5], "O54": [0.19, 7.32, 6.65], "O55": [2.79, 6.46, 4.64], "O56": [10.61, 10.83, 8.56], "O57": [3.47, 7.97, 2.3], "O58": [5.57, 10.28, 1.34], "O59": [8.95, 9.64, -0.3], "O60": [5.37, 0.91, 7.2], "O61": [8.14, 7.46, 4.57], "O62": [7.1, 8.33, 7.02], "O63": [10.7, 9.17, 4.68], "O64": [1.09, 4.36, 10.06], "O65": [9.1, 3.02, 3.86], "O66": [0.47, 6.8, 9.77], "O67": [8.19, 9.33, 2.62], "O68": [4.89, 10.07, 5.2], "O69": [5.29, 7.09, 5.11], "O70": [1.27, 7.32, 1.15], "O71": [0.41, 4.92, 7.39], "O72": [1.51, 1.97, 10.61], "O73": [8.54, 5.43, 7.22], "O74": [4.37, 6.29, 0.14], "O75": [7.69, 0.67, 2.88], "O76": [10.01, 2.09, 9.04], "O77": [4.01, 3.38, 8.98], "O78": [9.32, 4.5, 9.63], "O79": [0.77, 4.07, 4.46], "O80": [5.13, 5.16, 3.13], "O81": [9.46, 8.28, 8.15], "O82": [4.26, 2.41, 1.27], "O83": [7.54, 1.86, 9.11], "O84": [6.68, 6.8, 1.4], "O85": [0.9, 9.48, -0.3], "O86": [7.26, 10.9, 5.1], "O87": [6.61, 5.03, 5.09], "O88": [9.15, 2.34, 6.62], "O89": [2.61, 4.49, 6.27], "O90": [5.66, 8.41, 3.12], "O91": [1.95, 1.58, 3.46], "O92": [3.05, 0.81, 5.67], "O93": [2.23, 11.33, 0.97], "O94": [5.2, 0.71, 3.31], "O95": [0.23, 1.56, 5.35], "O96": [3.02, 5.78, 8.99], "O97": [1.09, 10.68, 6.47], "O98": [4.92, 5.58, 7.08], "O99": [10.31, 0.84, 0.31], "O100": [0.56, 3.38, 1.78], "O101": [10.72, 9.29, 1.93], "O102": [6.3, 4.62, -0.23], "O103": [8.11, 5.24, 2.87], "O104": [4.79, 9.66, 7.92], "O105": [6.48, 3.09, 1.97], "O106": [8.74, 6.89, 10.13], "O107": [1.59, 2.31, 7.4], "S108": [2.28, 2.23, 1.56]}}, "gap_in_hse06_ev": 5.76, "gap_in_r2scan_ev": 4.62, "levels": [{"charges": "+2/+1", "above_valence_edge_in_hse06_ev": 4.21, "below_conduction_edge_in_hse06_ev": 1.55, "above_valence_edge_in_r2scan_ev": 3.14}, {"charges": "+1/0", "above_valence_edge_in_hse06_ev": 0.6, "below_conduction_edge_in_hse06_ev": 5.16, "above_valence_edge_in_r2scan_ev": -0.06}, {"charges": "0/−1", "above_valence_edge_in_hse06_ev": 4.72, "below_conduction_edge_in_hse06_ev": 1.04, "above_valence_edge_in_r2scan_ev": 3.66}, {"charges": "+2/0", "above_valence_edge_in_hse06_ev": 2.41, "below_conduction_edge_in_hse06_ev": 3.35, "above_valence_edge_in_r2scan_ev": 1.54}], "vertical_levels": [{"from_charge": "+1", "to_charge": "+2", "above_valence_edge_in_hse06_ev": -0.08, "below_conduction_edge_in_hse06_ev": 5.84, "notes_on_hse06": ["Here it lies within the valence band."]}, {"from_charge": "+1", "to_charge": "0", "above_valence_edge_in_hse06_ev": 3.26, "below_conduction_edge_in_hse06_ev": 2.5}, {"from_charge": "−1", "to_charge": "0", "above_valence_edge_in_hse06_ev": 0.62, "below_conduction_edge_in_hse06_ev": 5.14}], "u_by_charge_in_hse06_ev": {"+1": -3.61, "0": 4.12}, "states_in_hse06": [{"charge": "+2", "unpaired_electrons": 0, "lowest_of_the_charges_tried_at_fermi_levels": "below 2.41 eV", "formation_energy_in_r2scan_ev": 4.64, "correction_included_in_hse06_ev": -0.18, "bonds_of_the_added_S": "O at 1.46, O at 1.47, O at 1.49, O at 1.49 Å", "unpaired_electrons_tried_in_either_method": [0], "starts": {"HSE06": 1, "r²SCAN": 12}, "largest_force_ev_per_angstrom": 0.017, "relaxed_positions_of_atoms_that_moved_over_0.15_angstrom": {"Hf2": [6.06, 0.9, 1.35], "Hf3": [10.54, 9.25, 6.9], "Hf9": [0.75, 10.8, 4.45], "Hf10": [2.11, 3.92, 8.52], "Hf22": [2.2, 6.53, 10.45], "Hf23": [1.25, 0.16, 10.33], "Hf24": [4.23, 10.13, 10.05], "Hf25": [6.99, 3.6, 3.65], "Hf31": [6.56, 10.18, 3.54], "Hf35": [10.74, 3.15, 10.61], "O39": [5.77, 8.59, 10.15], "O40": [3.26, 8.4, 10.75], "O43": [6.68, 6.48, 8.74], "O45": [9.66, 11.01, 6.12], "O46": [2.85, 4.52, 2.61], "O47": [9.59, 4.14, 1.11], "O48": [10.58, 6.22, 4.07], "O53": [2.21, 9.92, 3.44], "O58": [5.33, 10.19, 1.06], "O60": [5.21, 0.95, 7.12], "O62": [6.86, 8.32, 7.07], "O63": [10.69, 9.05, 4.84], "O64": [1.22, 4.65, 10.27], "O66": [0.47, 7.18, 9.58], "O71": [0.46, 4.88, 7.53], "O72": [1.39, 2.18, 9.79], "O74": [4.21, 6.07, 0.18], "O80": [5.28, 5.14, 3.04], "O81": [9.26, 8.18, 8.01], "O82": [3.25, 2.91, 0.99], "O83": [7.5, 1.71, 8.96], "O85": [0.72, 9.7, -0.17], "O86": [7.36, 10.88, 5.23], "O91": [2.35, 2.17, 3.11], "O92": [3.01, 0.79, 5.44], "O93": [2.74, 11.03, 0.51], "O94": [5.24, 0.5, 3.27], "O95": [0.39, 1.54, 5.26], "O96": [3.1, 5.76, 8.78], "O99": [10.41, 1.02, 0.31], "O100": [0.92, 3.4, 1.68], "O102": [6.36, 4.61, -0.09], "O103": [8.04, 5.15, 2.75], "O104": [4.75, 9.87, 8.06], "O105": [5.99, 2.86, 1.99], "O107": [1.7, 2.32, 7.27], "S108": [2.34, 3.23, 2.12]}}, {"charge": "+1", "unpaired_electrons": 1, "carriers": "on or beside the defect", "formation_energy_in_r2scan_ev": 7.77, "correction_included_in_hse06_ev": -0.17, "bonds_of_the_added_S": "O at 1.47, O at 1.50, O at 1.56, O at 2.10 Å", "atoms_with_most_spin": [{"atom": "S108", "spin": 0.37}, {"atom": "O82", "spin": 0.3, "from_the_added_atom_angstrom": 2.1, "bonds": "Hf at 2.01, S at 2.10, Hf at 2.21 Å"}, {"atom": "O100", "spin": 0.13, "from_the_added_atom_angstrom": 1.6, "bonds": "S at 1.56, Hf at 2.26, Hf at 2.39 Å"}], "other_minima": [{"uncorrected_energy_over_this_in_hse06_ev": -0.32, "unpaired_electrons": 1, "carriers": "some trapped elsewhere in the film"}], "unpaired_electrons_tried_in_either_method": [1], "starts": {"HSE06": 2, "r²SCAN": 21}, "largest_force_ev_per_angstrom": 0.027, "relaxed_positions_of_atoms_that_moved_over_0.15_angstrom": {"Hf9": [0.66, 10.78, 4.35], "Hf10": [2.11, 3.91, 8.55], "Hf22": [2.24, 6.44, 10.58], "Hf23": [1.25, 0.16, 10.27], "Hf24": [4.2, 10.08, 9.93], "Hf35": [10.75, 3.11, 10.66], "O36": [4.25, 3.13, 4.94], "O38": [2.61, 10.78, 8.73], "O40": [3.3, 8.37, 10.77], "O45": [9.58, 10.99, 6.07], "O46": [2.88, 4.36, 2.04], "O47": [9.61, 4.17, 1.13], "O53": [2.19, 9.99, 3.39], "O63": [10.65, 9.03, 4.8], "O64": [1.24, 4.61, 10.33], "O66": [0.51, 7.12, 9.64], "O71": [0.47, 4.91, 7.56], "O72": [1.46, 2.18, 9.89], "O74": [4.28, 6.05, 0.2], "O80": [5.28, 5.06, 3.15], "O82": [4.22, 2.51, 1.09], "O85": [0.74, 9.71, -0.19], "O91": [2.44, 2.18, 3.16], "O93": [2.79, 11.01, 0.41], "O95": [0.44, 1.5, 5.23], "O96": [3.09, 5.75, 8.85], "O99": [10.39, 1.01, 0.27], "O100": [0.82, 3.23, 1.75], "S108": [2.34, 2.97, 1.92]}}, {"charge": "0", "unpaired_electrons": 0, "carriers": "on or beside the defect", "lowest_of_the_charges_tried_at_fermi_levels": "above 2.41 eV and below 4.72 eV", "formation_energy_in_r2scan_ev": 7.71, "bonds_of_the_added_S": "O at 1.51, O at 1.51, O at 1.57 Å", "unpaired_electrons_tried_in_either_method": [0, 2], "starts": {"HSE06": 1, "r²SCAN": 33}, "largest_force_ev_per_angstrom": 0.009, "relaxed_positions_of_atoms_that_moved_over_0.15_angstrom": {"Hf2": [5.99, 1.04, 1.2], "Hf9": [0.85, 10.87, 4.38], "Hf10": [2.06, 3.93, 8.45], "Hf15": [5.44, 1.97, 9.03], "Hf18": [5.01, 4.24, 1.2], "Hf22": [2.23, 6.38, 10.53], "Hf23": [1.27, 0.14, 10.3], "Hf24": [4.14, 9.9, 9.79], "Hf35": [10.73, 3.13, 10.63], "O38": [2.61, 10.8, 8.7], "O40": [3.34, 8.24, 10.77], "O41": [2.68, 8.83, 5.9], "O42": [6.38, 3.73, 8.35], "O46": [3.12, 3.59, 1.99], "O47": [9.56, 4.16, 1.09], "O51": [5.38, 0.22, 10.17], "O52": [7.83, 0.64, 11.48], "O53": [2.25, 9.91, 3.34], "O58": [5.7, 10.18, 1.39], "O60": [5.12, 0.85, 7.23], "O64": [1.25, 4.56, 10.3], "O66": [0.46, 7.03, 9.62], "O72": [1.37, 2.14, 9.75], "O74": [4.16, 5.76, 0.11], "O76": [9.84, 2.09, 9.03], "O77": [3.96, 3.36, 8.79], "O82": [4.98, 2.53, 0.09], "O83": [7.45, 1.68, 8.99], "O85": [0.8, 9.63, -0.27], "O91": [2.0, 1.85, 3.23], "O92": [2.96, 0.77, 5.41], "O93": [2.85, 10.9, 0.38], "O96": [3.04, 5.79, 8.75], "O99": [10.46, 0.96, 0.32], "O100": [0.74, 3.33, 1.78], "O102": [6.52, 4.77, -0.1], "O104": [4.65, 9.56, 7.85], "O105": [6.34, 2.9, 2.09], "O107": [1.61, 2.33, 7.23], "S108": [2.07, 2.51, 1.87]}}, {"charge": "−1", "unpaired_electrons": 1, "carriers": "on or beside the defect", "lowest_of_the_charges_tried_at_fermi_levels": "above 4.72 eV", "formation_energy_in_r2scan_ev": 11.37, "correction_included_in_hse06_ev": 0.27, "bonds_of_the_added_S": "O at 1.51, O at 1.54 Å", "atoms_with_most_spin": [{"atom": "S108", "spin": 0.58}, {"atom": "O91", "spin": 0.16, "from_the_added_atom_angstrom": 1.5, "bonds": "S at 1.51, Hf at 2.30, Hf at 2.59 Å"}, {"atom": "O100", "spin": 0.13, "from_the_added_atom_angstrom": 1.5, "bonds": "S at 1.54, Hf at 2.32, Hf at 2.34 Å"}], "unpaired_electrons_tried_in_either_method": [1], "starts": {"HSE06": 1, "r²SCAN": 25}, "largest_force_ev_per_angstrom": 0.026, "relaxed_positions_of_atoms_that_moved_over_0.15_angstrom": {"Hf2": [5.94, 1.08, 1.2], "Hf9": [0.81, 10.86, 4.35], "Hf10": [2.06, 3.93, 8.52], "Hf12": [6.34, 10.22, 6.9], "Hf15": [5.44, 2.01, 9.05], "Hf18": [4.96, 4.4, 1.15], "Hf22": [2.4, 6.13, 10.9], "Hf23": [1.25, 0.12, 10.28], "Hf24": [4.14, 9.91, 9.82], "Hf35": [10.71, 3.1, 10.65], "O38": [2.59, 10.75, 8.7], "O40": [3.33, 8.32, 10.83], "O41": [2.68, 8.79, 5.92], "O42": [6.4, 3.76, 8.28], "O46": [3.02, 4.74, 1.1], "O47": [9.6, 4.15, 1.13], "O51": [5.34, 0.27, 10.18], "O53": [2.26, 9.9, 3.36], "O60": [5.16, 0.87, 7.25], "O64": [1.09, 4.55, 10.23], "O66": [0.48, 6.98, 9.72], "O72": [1.43, 2.12, 9.87], "O74": [4.61, 6.26, 0.03], "O77": [3.99, 3.38, 8.75], "O82": [4.96, 2.6, 0.09], "O84": [6.8, 6.92, 1.44], "O85": [0.78, 9.64, -0.22], "O86": [7.13, 11.0, 5.19], "O91": [1.95, 1.66, 3.3], "O92": [2.98, 0.8, 5.5], "O93": [2.83, 10.98, 0.39], "O99": [10.42, 0.95, 0.31], "O100": [0.73, 3.2, 1.83], "O102": [6.57, 4.75, -0.14], "O104": [4.66, 9.57, 7.86], "O105": [6.2, 2.92, 2.14], "S108": [2.02, 2.38, 1.97]}}]}